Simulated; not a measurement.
{"series": "HfI2*, on the clean faces of conductors", "what_changes": "the face", "about": "These values are gathered from the members' own records, and the series may have further members that aren't given here. A pair of members is compared in the methods that have both. The methods disagree on it if two put it in opposite orders, each by more than any stated margin, and it's otherwise too close to tell if one is within that margin. Signs are counted likewise. A percentage is null where the mean size is within the margin. Agreement between methods doesn't show that they're right.", "quantities": [{"quantity": "the energy of Hf(solid) + 2 HI(g) → HfI2* + H2(g), in eV", "methods_and_checks": ["Plane-wave PAW DFT. rev-vdW-DF2 made the structures and vibrations, from starts that learned potentials proposed, and r²SCAN+rVV10, optB88-vdW and RPBE are single points on those structures. optB88-vdW is close kin to rev-vdW-DF2, so their agreement shows little, and RPBE has no dispersion, so it binds large fragments too weakly. A star marks what is adsorbed. Each fragment is alone in its cell on a clean face, where a film that grows is crowded and rough. Energies are electronic, with no zero-point energy unless they say so. Against 9 binding energies of H, O and small molecules on Ru, Rh and Ir, derived from measurements, the mean absolute error was 0.33 eV (29% of the mean size) in rev-vdW-DF2, 0.49 (43%) in r²SCAN+rVV10, 0.33 (29%) in optB88-vdW and 0.29 (25%) in RPBE. In rev-vdW-DF2, all of them were too strong. RPBE's error is mostly that of NH₃ and two alkanes, which it binds too weakly or not at all. In rev-vdW-DF2, 7 differences between them of over 0.2 eV (0.61 on average) were 25% off, and 100% had the right sign. So rev-vdW-DF2 missed our pass mark (0.2 eV and 25%, with differences under 50% off and 85% right in sign). Trends between faces are barely tested. No measured case had a halogen, a precursor or a large ligand, or was on Mo or a compound. In all 26 whole reactions that were checked against tabulated enthalpies (of metal halides, carbonyls and RuO₄), all four methods put the way from the gaseous precursor to the film too far uphill, by a mean 1.6 to 1.9 eV a molecule (47% to 57% of the mean size). Their spread doesn't show this error, and how it's shared among the steps is unknown."], "members": [{"member": "HfN(100)", "rev-vdW-DF2": -4.14, "r²SCAN+rVV10": -4.67, "optB88-vdW": -4.41, "RPBE": -3.16}, {"member": "HfSi(210)", "rev-vdW-DF2": -4.15, "r²SCAN+rVV10": -4.4, "optB88-vdW": -4.25, "RPBE": -3.31}], "agreement": {"margin": 0.05, "all methods but RPBE": {"on_each_member's_sign": {"agree": 2, "disagree": 0}, "on_each_pair's_order": {"agree": 0, "disagree": 0, "too_close_to_tell": 1}}, "all methods": {"on_each_member's_sign": {"agree": 2, "disagree": 0}, "on_each_pair's_order": {"agree": 0, "disagree": 1}}, "r²SCAN+rVV10 against rev-vdW-DF2": {"on_each_member's_sign": {"agree": 2, "disagree": 0}, "on_each_pair's_order": {"agree": 0, "disagree": 0, "too_close_to_tell": 1}, "mean_difference": -0.39, "mean_absolute_difference_as_percent_of_the_mean_size": 9.4, "mean_absolute_difference_in_changes_between_members_as_percent_of_their_mean_size": null}, "optB88-vdW against rev-vdW-DF2": {"on_each_member's_sign": {"agree": 2, "disagree": 0}, "on_each_pair's_order": {"agree": 0, "disagree": 0, "too_close_to_tell": 1}, "mean_difference": -0.185, "mean_absolute_difference_as_percent_of_the_mean_size": 4.5, "mean_absolute_difference_in_changes_between_members_as_percent_of_their_mean_size": null}, "RPBE against rev-vdW-DF2": {"on_each_member's_sign": {"agree": 2, "disagree": 0}, "on_each_pair's_order": {"agree": 0, "disagree": 0, "too_close_to_tell": 1}, "mean_difference": 0.91, "mean_absolute_difference_as_percent_of_the_mean_size": 22.0, "mean_absolute_difference_in_changes_between_members_as_percent_of_their_mean_size": null}}}]}